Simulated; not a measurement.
{"material": "amorphous SiO₂/largely crystalline HfO₂ with an oxide layer of 50% Ga and 50% Sc", "family": "dipole layers between amorphous silica and largely crystalline hafnia", "design": {"dopant": "Ga", "codopant": "Sc", "share": 50}, "added_cations_1e14_per_cm2": {"Ga": 3.63, "Sc": 3.63}, "method": "Learned potentials made this structure. NEP89 quenched the two films, and PET-MAD relaxed them, and then, with every mass set to 25 u, melted the middle of the stack at 5000 K, held it at 3200 K for 4.5 ps, cooled it to 1400 K in 9 ps and then to 100 K, and relaxed it. r²SCAN at 500 eV (PAW, Γ point, dipole correction) then relaxed it for up to 12 steps, towards 0.12 eV/Å. Atoms tagged 0 stayed where the potentials put them, and those tagged 2 moved as one body. The undoped stacks' and crystalline oxides' values were calculated beforehand in the DFT code, with the same PAW files. A threshold shift is the vacuum step of a blank, which is the same stack with a layer of HfO₂, less this stack's.", "check_against_measurements": "This method missed its check: for six elements, differences between mean shifts were 0.32 V off, where 0.25 was allowed and predicting no change gives 0.44. That supports a large change's direction, and not its size. The other quantities are unchecked. No measured shift was compared for Ga. Measured with Sc alone, in other stacks: −0.05 V for a whole film of its oxide, with fixed charge taken out (Adachi et al., ECS Transactions 11(4), 157, 2007).", "limits": "There is no silicon channel, gate metal or fixed charge, and the layer was put at the interface by hand. The potentials have no explicit long-range electrostatics. PET-MAD's energies favour large dipoles more than r²SCAN's do, so it probably exaggerates differences between layers. The slab's free faces can set its gap. The melt's height is fixed by an assumed volume for each oxide, which the added thickness mostly repeats.", "note": "This is one small glass. Its step scatters from glass to glass by 0.6 to 1.2 V, depending on the layer, so only the mean of many is a prediction. A state's shares are as the DFT code divides it among the atoms, and another division would give other shares.", "zero_of_the_shifts": "The blank only adds HfO₂ to HfO₂, which should shift nothing, yet its vacuum step lies 0.26 ± 0.05 V from that of the stack with no layer, for an unknown cause. So the zero of these shifts is unsure by about that much, and those from the blank were mostly more negative than the measured ones. This layer's mean shift is negative from the blank and positive from the stack with no layer, so the calculation doesn't show which way it moves a threshold.", "threshold_shift_of_all_cells_V": {"mean": -0.052, "standard_error": 0.061, "cells": 126, "mean_from_the_stack_with_no_layer": 0.207}, "r2SCAN": {"vacuum_step_hafnia_less_silica_eV": -1.163, "slab_gap_eV": 4.078, "highest_filled_state_shares": {"O": 0.94, "Si": 0.0, "Hf": 0.04, "Sc": 0.01, "Ga": 0.01}, "lowest_empty_state_shares": {"O": 0.42, "Si": 0.02, "Hf": 0.19, "Sc": 0.29, "Ga": 0.07}, "threshold_shift_V": -0.456, "largest_force_left_eV_per_angstrom": 0.074, "dopants": {"Ga": {"effective_coordination_number": 4.34, "oxygen_bond_angstrom": 1.892, "share_of_its_oxygens_on_Si": 0.53, "share_of_its_oxygens_on_Hf": 0.53}, "Sc": {"effective_coordination_number": 4.86, "oxygen_bond_angstrom": 2.074, "share_of_its_oxygens_on_Si": 0.37, "share_of_its_oxygens_on_Hf": 0.74}}, "Si_O_Si_bridges": 41, "oxygens_on_one_Si": 15, "O_O_bonds": 0}, "structure_from_the_learned_potentials": {"cell_angstrom": [10.5, 10.5, 29.0], "elements": "O O O O O O Si Si O Si Si O Si Si O O O Si O O O O O Si O Si O O O O O O Si O O Si Si Si O Si O O O O Si O O O Si O O Si Si Si O Si O O O Si O Si O O O Si O O O Si O O O Hf O Hf O O Hf O O O O O Hf Hf O O O O O O Hf O Hf O O O O Hf O O O O O O Hf Hf Hf Hf O O Hf O O O Hf Hf O O O Hf O O O Hf Hf Hf O Hf O O O Hf Hf O O Hf O O O O O Hf O Sc O O Ga O O O O Sc Sc O O O Ga Ga Sc O O Ga", "tags": "01001011010111000000111110000110010111011001010100001110001000111111111121122112221212221211211211112221111212112222212221212222212112111211211111111111111111111111", "positions_angstrom": [[6.141, 8.973, 7.556], [7.436, 7.2, 11.946], [9.391, 1.949, 9.316], [10.166, 5.298, 6.51], [1.025, 7.685, 10.045], [6.963, 2.756, 8.669], [8.38, 3.209, 9.409], [0.49, 9.106, 14.95], [1.742, 6.793, 5.738], [4.253, 10.052, 10.79], [8.683, 5.002, 7.116], [8.53, 0.58, 11.458], [9.897, 4.312, 11.711], [5.36, 6.422, 14.65], [5.403, 3.307, 6.711], [3.148, 7.397, 7.915], [1.824, 9.548, 8.239], [3.17, 6.574, 6.51], [3.683, 3.306, 8.689], [4.172, 9.455, 9.306], [5.522, 9.268, 11.494], [9.492, 9.617, 15.482], [2.676, 3.622, 13.332], [3.824, 2.724, 10.241], [5.166, 6.723, 10.845], [0.199, 6.823, 6.261], [8.494, 9.266, 6.832], [4.538, 7.1, 5.782], [6.724, 8.22, 5.261], [4.412, 1.202, 10.583], [7.78, 7.925, 16.454], [7.877, 6.436, 6.895], [0.592, 8.653, 8.826], [2.176, 7.091, 12.248], [10.077, 9.801, 9.31], [8.984, 0.418, 9.874], [1.662, 6.432, 10.842], [8.062, 8.845, 15.03], [7.638, 0.006, 9.07], [5.905, 7.712, 11.9], [2.891, 9.58, 11.582], [3.407, 5.007, 6.762], [8.854, 4.558, 8.69], [0.264, 3.11, 12.472], [5.357, 8.448, 6.199], [4.734, 3.978, 10.838], [4.016, 9.436, 6.541], [0.806, 7.72, 15.794], [8.147, 7.855, 6.05], [7.968, 3.675, 6.431], [6.979, 1.038, 6.723], [7.304, 10.127, 7.544], [2.226, 8.645, 12.755], [4.553, 5.46, 10.102], [1.281, 10.349, 15.602], [4.506, 4.257, 7.678], [0.11, 7.644, 7.662], [5.345, 5.358, 8.591], [0.428, 5.35, 11.047], [3.329, 9.028, 7.99], [9.567, 7.525, 5.282], [6.842, 2.643, 7.059], [6.547, 1.218, 13.603], [6.765, 9.844, 15.66], [5.297, 7.447, 13.388], [7.983, 0.619, 13.051], [2.916, 5.712, 10.103], [6.681, 5.509, 14.483], [8.599, 3.708, 10.948], [1.878, 2.559, 12.459], [0.696, 8.97, 13.327], [2.332, 2.679, 10.894], [10.462, 3.686, 23.737], [5.922, 1.195, 15.55], [4.62, 8.248, 19.075], [10.46, 10.377, 22.212], [5.211, 9.258, 21.924], [3.958, 5.63, 14.861], [5.968, 8.68, 17.357], [5.21, 6.536, 21.725], [5.211, 4.007, 21.915], [6.958, 3.687, 23.734], [5.172, 3.18, 16.566], [8.71, 9.262, 21.919], [5.373, 1.076, 19.494], [6.96, 5.125, 22.205], [10.463, 6.493, 23.677], [10.458, 1.243, 23.689], [3.884, 2.473, 19.244], [1.709, 9.257, 21.92], [0.519, 5.697, 17.61], [5.459, 5.024, 18.172], [1.71, 7.784, 23.309], [3.539, 0.076, 20.053], [9.497, 6.609, 16.476], [8.711, 4.012, 21.923], [0.187, 2.423, 15.637], [1.753, 0.251, 18.223], [7.547, 2.266, 16.216], [6.995, 3.754, 17.561], [5.218, 1.286, 21.728], [8.71, 6.539, 21.722], [3.457, 8.933, 23.739], [7.053, 0.106, 20.105], [9.179, 4.835, 13.084], [10.372, 5.506, 20.117], [3.635, 4.12, 18.033], [1.71, 2.538, 23.314], [8.566, 6.425, 19.519], [5.21, 7.786, 23.312], [9.633, 7.714, 18.374], [6.919, 7.575, 18.913], [10.462, 5.123, 22.206], [3.461, 6.49, 23.681], [1.715, 6.534, 21.723], [10.459, 8.934, 23.736], [3.46, 10.371, 22.211], [1.61, 6.25, 19.331], [6.96, 6.493, 23.68], [6.961, 8.935, 23.738], [8.711, 1.292, 21.728], [1.999, 1.575, 19.636], [1.712, 4.005, 21.919], [10.462, 0.369, 20.084], [3.462, 3.684, 23.736], [3.461, 5.123, 22.206], [8.71, 7.789, 23.307], [5.212, 2.539, 23.31], [3.463, 1.242, 23.68], [8.649, 1.3, 19.494], [1.706, 1.285, 21.731], [1.666, 8.219, 19.162], [3.683, 9.002, 16.896], [6.961, 10.377, 22.213], [0.413, 3.75, 17.164], [5.554, 0.267, 17.681], [3.427, 5.345, 20.022], [8.711, 2.539, 23.314], [8.885, 7.388, 14.493], [9.438, 2.66, 18.126], [6.965, 1.244, 23.688], [1.587, 3.402, 18.869], [1.907, 1.101, 13.079], [5.303, 6.453, 19.621], [4.009, 1.426, 15.002], [3.054, 7.341, 16.07], [5.259, 7.323, 16.014], [2.998, 6.116, 17.71], [2.687, 0.288, 14.536], [6.873, 2.506, 19.111], [8.281, 5.351, 17.767], [6.972, 5.326, 20.183], [3.076, 8.925, 14.128], [9.288, 1.142, 16.19], [3.674, 3.588, 14.962], [2.418, 3.708, 16.463], [8.968, 0.075, 17.956], [9.017, 1.556, 13.961], [7.993, 6.235, 13.376], [9.741, 3.316, 14.28], [0.104, 9.49, 18.522], [7.983, 9.551, 13.508], [9.714, 4.726, 15.619], [3.106, 9.298, 18.616]]}, "structure_after_r2SCAN": {"cell_angstrom": [10.5, 10.5, 29.0], "elements": "O O O O O O Si Si O Si Si O Si Si O O O Si O O O O O Si O Si O O O O O O Si O O Si Si Si O Si O O O O Si O O O Si O O Si Si Si O Si O O O Si O Si O O O Si O O O Si O O O Hf O Hf O O Hf O O O O O Hf Hf O O O O O O Hf O Hf O O O O Hf O O O O O O Hf Hf Hf Hf O O Hf O O O Hf Hf O O O Hf O O O Hf Hf Hf O Hf O O O Hf Hf O O Hf O O O O O Hf O Sc O O Ga O O O O Sc Sc O O O Ga Ga Sc O O Ga", "tags": "01001011010111000000111110000110010111011001010100001110001000111111111121122112221212221211211211112221111212112222212221212222212112111211211111111111111111111111", "positions_angstrom": [[6.141, 8.973, 7.556], [7.7, 7.322, 11.794], [9.391, 1.949, 9.316], [10.166, 5.298, 6.51], [1.095, 7.744, 10.053], [6.963, 2.756, 8.669], [8.397, 3.213, 9.422], [0.826, 9.366, 14.835], [1.742, 6.793, 5.738], [4.463, 10.146, 10.71], [8.683, 5.002, 7.116], [8.586, 0.694, 11.401], [10.043, 4.37, 11.677], [5.704, 6.716, 14.607], [5.403, 3.307, 6.711], [3.148, 7.397, 7.915], [1.824, 9.548, 8.239], [3.17, 6.574, 6.51], [3.683, 3.306, 8.689], [4.172, 9.455, 9.306], [5.765, 9.349, 11.315], [9.826, 9.837, 15.324], [2.845, 3.904, 13.24], [3.947, 2.759, 10.226], [5.365, 6.743, 10.845], [0.199, 6.823, 6.261], [8.494, 9.266, 6.832], [4.538, 7.1, 5.782], [6.724, 8.22, 5.261], [4.632, 1.272, 10.472], [8.054, 8.189, 16.242], [7.877, 6.436, 6.895], [0.592, 8.653, 8.826], [2.338, 7.287, 12.234], [10.077, 9.801, 9.31], [8.999, 0.428, 9.844], [1.786, 6.543, 10.88], [8.388, 9.114, 14.894], [7.638, 0.006, 9.07], [6.162, 7.818, 11.774], [3.142, 9.784, 11.588], [3.407, 5.007, 6.762], [8.854, 4.558, 8.69], [0.447, 3.225, 12.462], [5.357, 8.448, 6.199], [4.847, 4.017, 10.819], [4.016, 9.436, 6.541], [1.198, 7.968, 15.592], [8.147, 7.855, 6.05], [7.968, 3.675, 6.431], [6.979, 1.038, 6.723], [7.304, 10.127, 7.544], [2.462, 8.85, 12.711], [4.659, 5.511, 10.125], [1.559, 10.568, 15.635], [4.506, 4.257, 7.678], [0.11, 7.644, 7.662], [5.345, 5.358, 8.591], [0.562, 5.447, 11.054], [3.329, 9.028, 7.99], [9.567, 7.525, 5.282], [6.842, 2.643, 7.059], [6.744, 1.504, 13.549], [7.343, 10.354, 15.679], [5.623, 7.678, 13.3], [8.124, 0.834, 12.986], [3.039, 5.808, 10.164], [7.022, 5.795, 14.478], [8.737, 3.739, 10.942], [2.069, 2.717, 12.506], [0.962, 9.295, 13.215], [2.494, 2.672, 10.932], [10.991, 4.28, 23.57], [6.271, 1.638, 15.56], [5.032, 8.684, 18.822], [10.989, 10.97, 22.044], [5.74, 9.852, 21.757], [4.308, 5.925, 14.802], [6.381, 9.116, 17.192], [5.739, 7.13, 21.558], [5.74, 4.6, 21.748], [7.488, 4.281, 23.567], [5.583, 3.595, 16.422], [9.239, 9.856, 21.752], [5.862, 1.617, 19.358], [7.49, 5.719, 22.038], [10.992, 7.086, 23.51], [10.987, 1.837, 23.521], [4.363, 3.006, 19.115], [2.239, 9.85, 21.753], [0.925, 6.088, 17.449], [5.939, 5.495, 17.994], [2.239, 8.378, 23.141], [4.047, 0.58, 19.888], [9.904, 6.971, 16.307], [9.24, 4.605, 21.756], [0.424, 2.718, 15.571], [2.299, 0.798, 18.035], [7.974, 2.731, 16.037], [7.508, 4.253, 17.39], [5.747, 1.879, 21.56], [9.24, 7.133, 21.555], [3.987, 9.526, 23.572], [7.559, 0.667, 19.951], [9.315, 4.95, 13.026], [10.87, 6.099, 19.959], [4.114, 4.573, 17.823], [2.24, 3.131, 23.146], [9.069, 7.016, 19.348], [5.739, 8.38, 23.144], [10.099, 8.255, 18.108], [7.377, 8.137, 18.772], [10.992, 5.717, 22.038], [3.99, 7.084, 23.514], [2.244, 7.128, 21.556], [10.988, 9.528, 23.568], [3.99, 10.965, 22.043], [2.099, 6.753, 19.125], [7.489, 7.087, 23.512], [7.49, 9.529, 23.57], [9.241, 1.885, 21.56], [2.49, 2.092, 19.479], [2.242, 4.598, 21.752], [10.996, 0.92, 19.888], [3.991, 4.278, 23.569], [3.991, 5.716, 22.039], [9.239, 8.383, 23.14], [5.741, 3.133, 23.142], [3.992, 1.836, 23.513], [9.152, 1.858, 19.352], [2.236, 1.878, 21.563], [2.148, 8.724, 18.891], [4.086, 9.533, 16.634], [7.49, 10.971, 22.045], [0.823, 4.144, 17.041], [5.951, 0.73, 17.563], [3.932, 5.905, 19.853], [9.24, 3.132, 23.147], [9.245, 7.657, 14.315], [9.776, 3.351, 18.144], [7.494, 1.838, 23.521], [2.035, 3.894, 18.737], [2.205, 1.322, 13.242], [5.805, 6.932, 19.454], [4.34, 1.746, 15.007], [3.436, 7.768, 15.908], [5.591, 7.72, 15.889], [3.4, 6.515, 17.505], [3.065, 0.512, 14.669], [7.308, 3.02, 18.927], [8.708, 5.896, 17.665], [7.492, 5.89, 20.021], [3.313, 9.122, 14.094], [9.546, 1.35, 15.918], [3.977, 3.884, 14.789], [2.807, 4.035, 16.33], [9.483, 0.636, 17.802], [9.244, 1.728, 13.828], [8.289, 6.482, 13.293], [9.904, 3.582, 14.276], [0.636, 10.035, 18.244], [8.107, 9.746, 13.408], [10.035, 5.062, 15.53], [3.598, 9.842, 18.401]]}, "run_times": ["melt and quench of 2 cells with the learned potential PET-MAD, 64 runs (164 atoms): 2,582 to 6,351 s each on 4 vCPUs (AMD EPYC, Intel Xeon).", "r²SCAN relaxation, 127 runs (164 atoms): 113 to 1,102 s each on 16 vCPUs (AMD EPYC, Intel Xeon).", "HSE06 single point, 4 runs (164 atoms): 692 to 893 s each on 16 vCPUs (AMD EPYC, Intel Xeon)."]}